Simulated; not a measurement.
{"material": "amorphous SiO₂/largely crystalline HfO₂ with an oxide layer of 50% Dy and 50% Ta", "family": "dipole layers between amorphous silica and largely crystalline hafnia", "design": {"dopant": "Ta", "codopant": "Dy", "share": 50}, "added_cations_1e14_per_cm2": {"Dy": 3.63, "Ta": 3.63}, "method": "Learned potentials made this structure. NEP89 quenched the two films, and PET-MAD relaxed them, and then, with every mass set to 25 u, melted the middle of the stack at 5000 K, held it at 3200 K for 4.5 ps, cooled it to 1400 K in 9 ps and then to 100 K, and relaxed it. r²SCAN in our DFT code at 500 eV (PAW, Γ point, dipole correction) then relaxed it for up to 12 steps, towards 0.12 eV/Å. Atoms tagged 0 stayed where the potentials put them, and those tagged 2 moved as one body. The undoped stacks' and crystalline oxides' values were calculated beforehand in our DFT code, with the same PAW files. A threshold shift is the vacuum step of a blank, which is the same stack with a layer of HfO₂, less this stack's. The learned potential is poor for open 4f shells, so it melted Y in place of Dy, and only the DFT relaxation tells the two apart. There Dy is trivalent, with its 4f electrons held in the core, so their levels are left out of the gap.", "check_against_measurements": "This method missed its check: for six elements, differences between mean shifts were 0.32 V off, where 0.25 was allowed and predicting no change gives 0.44. That supports a large change's direction, and not its size. The other quantities are unchecked. Measured with Dy alone, in other stacks: about −0.25 V from a 1 nm cap, of which an unknown share reached the interface (Van Elshocht et al., Journal of Vacuum Science and Technology B 27, 209, 2009).", "limits": "There is no silicon channel, gate metal or fixed charge, and the layer was put at the interface by hand. The potentials have no explicit long-range electrostatics. PET-MAD's energies favour large dipoles more than r²SCAN's do, so it probably exaggerates differences between layers. The slab's free faces can set its gap. The melt's height is fixed by an assumed volume for each oxide, which the added thickness mostly repeats.", "note": "This is one small glass. Its step scatters from glass to glass by 0.6 to 1.2 V, depending on the layer, so only the mean of many is a prediction. A state's shares are as our DFT code divides it among the atoms, and another division would give other shares.", "caution": "Some of these results are doubtful; see the notes after them.", "zero_of_the_shifts": "The blank only adds HfO₂ to HfO₂, which should shift nothing, yet its vacuum step lies 0.26 ± 0.05 V from that of the stack with no layer, for an unknown cause. So the zero of these shifts is unsure by about that much, and those from the blank were mostly more negative than the measured ones. This layer's mean shift is negative from the blank and positive from the stack with no layer, so the calculation doesn't show which way it moves a threshold.", "threshold_shift_of_all_cells_V": {"mean": -0.116, "standard_error": 0.074, "cells": 128, "mean_from_the_stack_with_no_layer": 0.149}, "r2SCAN": {"vacuum_step_hafnia_less_silica_eV": -1.574, "slab_gap_eV": 3.907, "highest_filled_state_shares": {"O": 0.94, "Si": 0.0, "Hf": 0.05, "Dy": 0.01, "Ta": 0.0}, "lowest_empty_state_shares": {"O": 0.37, "Si": 0.01, "Hf": 0.08, "Dy": 0.02, "Ta": 0.52}, "threshold_shift_V": -0.251, "largest_force_left_eV_per_angstrom": 0.14, "dopants": {"Dy": {"effective_coordination_number": 5.26, "oxygen_bond_angstrom": 2.262, "share_of_its_oxygens_on_Si": 0.24, "share_of_its_oxygens_on_Hf": 0.71}, "Ta": {"effective_coordination_number": 4.56, "oxygen_bond_angstrom": 1.911, "share_of_its_oxygens_on_Si": 0.31, "share_of_its_oxygens_on_Hf": 0.44}}, "Si_O_Si_bridges": 44, "oxygens_on_one_Si": 9, "O_O_bonds": 0}, "structure_from_the_learned_potentials": {"cell_angstrom": [10.5, 10.5, 29.0], "elements": "O Si O O O O O O Si Si O O O Si O O O Si O O Si O O O Si Si O Si Si Si Si O O O O O O Si Si O Si O Si O O O O O Si Si O O O Si O O O Si O O Si O Si O O Si Si O O O O O Hf O O O Hf O O O O O O O O O Hf O Hf O O O O O O O Hf O O O O O Hf O Hf O O O Hf O Hf Hf Hf O O O Hf O Hf Hf O O O Hf Hf O Hf O Hf O O Hf O O O Hf O Hf Hf Hf O Hf O O Dy Dy O O O O Ta Dy O O O Dy O O O O Ta O O Ta O Ta O O", "tags": "110000110001111101010001101100011000100010010101110001001001010101101000212111222211222212122122111221111212222212121111211221222122111112122111111111111111111111111111", "positions_angstrom": [[9.567, 4.232, 11.819], [0.73, 1.283, 9.14], [7.84, 9.416, 5.477], [8.157, 5.403, 7.266], [1.144, 0.239, 5.724], [3.814, 4.537, 5.464], [7.357, 8.847, 9.878], [6.779, 0.922, 9.508], [5.002, 1.686, 5.999], [2.759, 5.348, 6.427], [5.724, 2.92, 5.254], [1.36, 9.491, 16.993], [4.934, 9.743, 10.161], [9.472, 0.167, 12.69], [4.688, 4.636, 12.241], [7.079, 4.697, 11.329], [7.448, 3.324, 8.775], [8.556, 5.279, 11.089], [1.737, 1.59, 7.846], [0.475, 10.082, 12.491], [8.158, 5.497, 5.639], [0.932, 2.723, 5.526], [3.029, 6.828, 5.846], [9.099, 5.198, 9.568], [8.544, 8.436, 10.878], [9.995, 9.21, 8.529], [9.906, 8.598, 10.023], [10.207, 2.774, 11.48], [6.322, 9.556, 6.043], [4.019, 7.942, 6.461], [8.679, 4.283, 8.317], [5.187, 5.671, 9.844], [8.439, 6.9, 11.424], [1.177, 5.092, 6.326], [6.14, 9.698, 7.661], [0.122, 8.522, 5.481], [0.368, 4.094, 14.678], [4.744, 5.787, 8.323], [5.435, 4.437, 5.708], [9.903, 0.354, 8.579], [4.592, 4.671, 13.886], [5.652, 0.36, 5.383], [0.051, 3.935, 6.104], [2.548, 0.968, 13.246], [9.838, 3.474, 7.498], [5.295, 3.073, 10.073], [8.956, 8.503, 7.517], [1.612, 0.627, 10.391], [1.911, 0.071, 11.927], [6.198, 2.311, 8.926], [4.578, 7.365, 7.898], [5.369, 8.294, 5.629], [9.338, 4.465, 5.15], [4.599, 9.318, 11.709], [8.583, 6.984, 5.239], [2.973, 9.179, 6.371], [0.143, 2.624, 9.906], [1.333, 9.26, 6.328], [5.412, 1.902, 7.545], [5.643, 3.696, 14.574], [9.041, 8.372, 5.895], [6.734, 2.442, 20.157], [1.845, 1.586, 6.226], [4.998, 10.431, 12.881], [5.596, 4.886, 7.27], [5.539, 4.472, 10.89], [6.278, 9.897, 9.27], [3.397, 1.702, 5.817], [5.386, 7.998, 12.113], [3.217, 5.222, 8.01], [0.969, 8.95, 7.884], [6.674, 5.241, 5.009], [6.491, 7.674, 23.564], [3.462, 1.865, 15.44], [10.447, 5.936, 23.938], [5.866, 0.621, 15.443], [8.155, 2.447, 18.681], [9.616, 2.398, 20.303], [2.389, 9.432, 23.985], [5.194, 9.423, 23.934], [2.708, 4.177, 22.161], [10.488, 4.188, 21.974], [4.026, 9.504, 20.322], [6.754, 4.037, 18.118], [2.39, 5.926, 23.979], [7.963, 0.678, 22.173], [6.489, 0.675, 23.561], [7.635, 9.428, 23.991], [0.121, 4.372, 19.907], [10.494, 0.679, 21.977], [6.545, 5.921, 19.973], [10.439, 2.439, 23.928], [2.713, 0.677, 22.17], [9.504, 0.893, 18.196], [5.244, 7.669, 21.976], [7.966, 7.682, 22.18], [2.783, 9.7, 18.652], [1.698, 1.024, 18.995], [4.179, 2.394, 20.318], [5.237, 4.174, 21.968], [2.383, 2.431, 23.98], [1.513, 4.045, 18.5], [5.465, 0.737, 19.768], [0.984, 7.073, 18.008], [2.715, 5.72, 18.506], [10.496, 7.693, 21.985], [1.295, 6.013, 20.176], [7.96, 4.183, 22.168], [3.828, 5.926, 22.451], [7.63, 2.428, 23.979], [9.078, 5.932, 22.464], [1.24, 4.18, 23.558], [7.9, 5.826, 18.454], [5.243, 0.67, 21.973], [8.417, 5.834, 13.736], [5.192, 5.919, 23.93], [5.333, 7.645, 19.74], [6.418, 9.318, 19.467], [10.49, 7.628, 19.881], [4.645, 7.391, 16.253], [5.188, 2.427, 23.927], [8.294, 2.412, 16.439], [3.265, 6.037, 16.62], [1.246, 7.682, 23.568], [1.24, 0.681, 23.562], [4.013, 5.874, 20.148], [3.829, 9.427, 22.456], [7.635, 5.925, 23.989], [9.073, 2.432, 22.454], [9.32, 9.381, 20.376], [10.445, 9.44, 23.949], [3.824, 2.428, 22.45], [4.123, 4.022, 18.182], [9.075, 7.755, 18.172], [6.212, 7.174, 17.791], [9.676, 1.073, 16.093], [9.221, 4.219, 18.513], [6.486, 4.176, 23.556], [0.024, 0.464, 19.901], [9.082, 9.432, 22.468], [2.714, 7.68, 22.173], [5.382, 4.071, 19.799], [9.271, 0.653, 14.193], [9.211, 5.982, 20.256], [6.714, 7.311, 13.606], [2.724, 2.377, 17.689], [0.992, 1.934, 15.854], [8.619, 5.646, 16.462], [2.956, 9.34, 11.784], [3.042, 4.12, 14.121], [4.286, 0.255, 14.628], [6.083, 2.637, 16.318], [9.209, 9.543, 16.307], [4.134, 0.632, 18.156], [6.726, 1.024, 18.078], [7.248, 9.285, 17.369], [4.932, 6.191, 14.455], [0.179, 7.16, 15.188], [1.271, 9.205, 19.878], [8.506, 9.388, 12.224], [0.055, 8.209, 16.773], [6.433, 8.252, 15.482], [3.821, 9.146, 15.463], [9.68, 5.528, 14.992], [9.236, 1.481, 11.743], [1.812, 2.712, 14.242], [3.82, 7.932, 18.259], [0.943, 2.676, 12.527]]}, "structure_after_r2SCAN": {"cell_angstrom": [10.5, 10.5, 29.0], "elements": "O Si O O O O O O Si Si O O O Si O O O Si O O Si O O O Si Si O Si Si Si Si O O O O O O Si Si O Si O Si O O O O O Si Si O O O Si O O O Si O O Si O Si O O Si Si O O O O O Hf O O O Hf O O O O O O O O O Hf O Hf O O O O O O O Hf O O O O O Hf O Hf O O O Hf O Hf Hf Hf O O O Hf O Hf Hf O O O Hf Hf O Hf O Hf O O Hf O O O Hf O Hf Hf Hf O Hf O O Dy Dy O O O O Ta Dy O O O Dy O O O O Ta O O Ta O Ta O O", "tags": "110000110001111101010001101100011000100010010101110001001001010101101000212111222211222212122122111221111212222212121111211221222122111112122111111111111111111111111111", "positions_angstrom": [[9.553, 3.971, 11.83], [0.747, 1.231, 9.099], [7.84, 9.416, 5.477], [8.157, 5.403, 7.266], [1.144, 0.239, 5.724], [3.814, 4.537, 5.464], [7.274, 8.753, 9.782], [6.784, 0.872, 9.512], [5.002, 1.686, 5.999], [2.759, 5.348, 6.427], [5.724, 2.92, 5.254], [1.068, 8.99, 16.598], [4.855, 9.667, 10.045], [9.397, -0.028, 12.464], [4.448, 4.392, 12.019], [6.96, 4.507, 11.347], [7.448, 3.324, 8.775], [8.468, 5.117, 11.274], [1.737, 1.59, 7.846], [0.374, 9.815, 12.302], [8.158, 5.497, 5.639], [0.932, 2.723, 5.526], [3.029, 6.828, 5.846], [9.022, 5.058, 9.691], [8.45, 8.307, 10.76], [9.995, 9.21, 8.529], [9.85, 8.529, 9.983], [10.197, 2.565, 11.376], [6.322, 9.556, 6.043], [4.019, 7.942, 6.461], [8.679, 4.283, 8.317], [5.217, 5.606, 9.816], [8.252, 6.804, 11.294], [1.177, 5.092, 6.326], [6.14, 9.698, 7.661], [0.122, 8.522, 5.481], [0.268, 3.616, 14.547], [4.744, 5.787, 8.323], [5.435, 4.437, 5.708], [9.903, 0.354, 8.579], [4.469, 4.264, 13.64], [5.652, 0.36, 5.383], [0.051, 3.935, 6.104], [2.47, 0.58, 13.137], [9.838, 3.474, 7.498], [5.227, 2.96, 9.962], [8.956, 8.503, 7.517], [1.598, 0.473, 10.295], [1.821, -0.212, 11.771], [6.235, 2.262, 8.893], [4.578, 7.365, 7.898], [5.369, 8.294, 5.629], [9.338, 4.465, 5.15], [4.457, 9.037, 11.495], [8.583, 6.984, 5.239], [2.973, 9.179, 6.371], [0.217, 2.581, 9.842], [1.333, 9.26, 6.328], [5.412, 1.902, 7.545], [5.59, 3.274, 14.182], [9.041, 8.372, 5.895], [6.484, 1.925, 19.782], [1.845, 1.586, 6.226], [4.875, 10.065, 12.715], [5.596, 4.886, 7.27], [5.463, 4.329, 10.783], [6.243, 9.867, 9.248], [3.397, 1.702, 5.817], [5.187, 7.669, 11.82], [3.217, 5.222, 8.01], [0.969, 8.95, 7.884], [6.674, 5.241, 5.009], [6.231, 7.109, 23.134], [3.472, 1.47, 15.28], [10.188, 5.37, 23.508], [5.786, 0.086, 15.212], [7.931, 1.911, 18.318], [9.395, 1.847, 19.877], [2.129, 8.867, 23.555], [4.934, 8.858, 23.504], [2.448, 3.611, 21.731], [10.228, 3.622, 21.544], [3.78, 8.942, 19.912], [6.556, 3.51, 17.717], [2.13, 5.361, 23.549], [7.704, 0.112, 21.743], [6.23, 0.11, 23.131], [7.376, 8.863, 23.561], [-0.098, 3.832, 19.48], [10.235, 0.114, 21.547], [6.331, 5.381, 19.55], [10.18, 1.874, 23.498], [2.454, 0.112, 21.74], [9.18, 0.24, 17.864], [4.985, 7.104, 21.546], [7.706, 7.116, 21.75], [2.526, 9.118, 18.239], [1.455, 0.436, 18.609], [3.883, 1.849, 19.802], [4.977, 3.608, 21.538], [2.124, 1.866, 23.55], [1.331, 3.5, 18.136], [5.228, 0.174, 19.36], [0.747, 6.546, 17.577], [2.497, 5.212, 18.09], [10.236, 7.128, 21.555], [1.057, 5.48, 19.758], [7.7, 3.618, 21.738], [3.568, 5.361, 22.021], [7.371, 1.863, 23.549], [8.818, 5.366, 22.034], [0.98, 3.615, 23.128], [7.673, 5.299, 18.02], [4.983, 0.105, 21.543], [8.323, 5.462, 13.181], [4.933, 5.354, 23.5], [5.111, 7.113, 19.346], [6.19, 8.789, 19.064], [10.247, 7.077, 19.446], [4.462, 6.906, 15.925], [4.929, 1.862, 23.497], [8.166, 1.871, 16.139], [3.04, 5.571, 16.213], [0.986, 7.116, 23.138], [0.981, 0.115, 23.132], [3.787, 5.338, 19.764], [3.57, 8.862, 22.026], [7.376, 5.359, 23.559], [8.814, 1.867, 22.024], [9.071, 8.8, 19.955], [10.186, 8.874, 23.518], [3.564, 1.862, 22.02], [3.952, 3.596, 17.77], [8.839, 7.246, 17.713], [6.008, 6.658, 17.393], [9.614, 0.575, 15.85], [9.012, 3.693, 18.08], [6.226, 3.611, 23.126], [-0.212, -0.125, 19.51], [8.822, 8.867, 22.038], [2.455, 7.114, 21.743], [5.167, 3.562, 19.392], [9.215, 0.499, 13.945], [8.967, 5.443, 19.815], [6.53, 6.936, 13.256], [2.645, 1.841, 17.498], [0.961, 1.436, 15.691], [8.392, 5.125, 15.953], [2.819, 9.035, 11.557], [2.956, 3.713, 13.981], [4.157, -0.198, 14.453], [5.942, 2.168, 15.924], [9.003, 9.05, 15.815], [3.92, -0.013, 17.758], [6.478, 0.527, 17.721], [7.05, 8.88, 16.948], [4.837, 5.767, 14.198], [-0.019, 6.621, 14.755], [1.036, 8.634, 19.493], [8.37, 9.25, 12.097], [-0.206, 7.678, 16.336], [6.232, 7.844, 15.132], [3.62, 8.695, 15.236], [9.513, 5.004, 14.539], [9.212, 1.265, 11.489], [1.752, 2.292, 14.119], [3.587, 7.355, 17.906], [0.923, 2.316, 12.401]]}, "notes_on_the_results": {"known_limit": "Where our DFT code holds a lanthanide's 4f shell in the core, it uses pslibrary's PAW files with an added f projector. That projector was set by agreement with VASP, so a repeat in VASP isn't wholly independent. "}, "run_times": ["melt and quench of 2 cells with the learned potential PET-MAD, 64 runs (168 atoms): 2,017 to 6,355 s each on 4 vCPUs (AMD EPYC, Intel Xeon).", "r²SCAN relaxation in our DFT code, 128 runs (168 atoms): 111 to 1,017 s each on 16 vCPUs (AMD EPYC, Intel Xeon).", "HSE06 single point in our DFT code, 4 runs (168 atoms): 610 to 1,222 s each on 16 vCPUs (AMD EPYC, Intel Xeon)."]}